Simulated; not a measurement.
{"material": "Al₀.₄₃₇₅Ga₀.₅₆₂₅N/In₀.₀₆₂₅Al₀.₇₅Ga₀.₁₈₇₅N on GaN(0001)", "family": "junctions of wurtzite nitrides and oxides", "design": {"substrate": "GaN", "face": "0001", "first": "Al0.4375Ga0.5625N", "second": "In0.0625Al0.75Ga0.1875N"}, "junction": "Al₀.₄₃₇₅Ga₀.₅₆₂₅N/In₀.₀₆₂₅Al₀.₇₅Ga₀.₁₈₇₅N on GaN(0001)", "substrate": "GaN", "face": "0001", "method": "VASP. Each layer is strained to the substrate's lattice and relaxed in r²SCAN+rVV10. Its band edges are HSE06's, plus the shift that spin–orbit coupling gives the valence edge in r²SCAN. A superlattice of the two, relaxed in r²SCAN, lines them up. An alloy's conduction edge is the centre of its lowest unfolded valley.", "check_against_measurements": {"summary": "Against ten measured wurtzite junctions, all with GaN or ZnO as one side, changes in the barrier for holes were worse than predicting none. That comes from ScAlN on GaN, which missed a second-hand value (Jin et al., 2020, as quoted by Lonergan et al., 2026) by 0.79 eV. Our DFT code gives the same barrier within 0.01, and the cause is unchecked. Scandium was left out of these rules after that was seen. The other nine missed by 0.07 on average, where their measured barriers average only 0.11 and none is over 0.25, so they miss the bar too. Of four barriers for electrons, two came out at about half the measured value, and one at over twice it. Larger barriers are unchecked, and the gaps weren't scored.", "properties": {"barrier for electrons": {"bar": "missed, with only four measured junctions against the six needed, which were 0.18 eV off on barriers that average 0.33", "least_change_taken_as_resolved": "0.35 eV"}, "barrier for holes": {"bar": "missed, with an error in a change of 0.25 eV, or 0.09 without one junction with scandium, where predicting no change has 0.17 and the bar is half of that", "least_change_taken_as_resolved": "0.35 eV"}}, "failed": {"barrier for holes, counting one junction with scandium, which was then left out of the family": "an error in a change of 0.25 eV, against a bar of 0.09 and 0.17 for predicting no change"}}, "limits": "The atoms are at rest and the interfaces abrupt. Each layer is taken as coherent and uniform, whether or not it could be grown so. This method's gaps are mostly too small, by up to about 0.3 eV in cubic III–V compounds, 0.5 in cubic II–VI ones and 0.9 in ZnO, so it can close a narrow gap that is really open. On this polar face the layers' polarisation gives them fields. The barriers are the steps at the interfaces, without those. An alloy's small cell can split its top valence bands without any strain, which lifts its valence edge. The small cell also mixes the valleys, so the conduction edge can lie 0.3 eV above the cell's lowest level, and is then uncertain by about 0.1. The line-up is the mean over two cuts of the alloy's cell, of which the first is shown.", "definition": "A barrier is the step in energy that a carrier meets in passing from the first layer into the second, as the mean of the superlattice's two interfaces. For electrons it is the second layer's conduction edge less the first's, and for holes the first layer's valence edge less the second's.", "barriers_eV": {"HSE06": {"electrons": 0.202, "holes": 0.157}, "HSE06 with spin–orbit coupling": {"electrons": 0.202, "holes": 0.156}}, "alignment_as_calculated": "of type I, with both carriers in the first layer, though its smaller barrier is near enough to zero for the method's error to change the type", "fields_along_0001_in_the_superlattices_layers_MV_per_cm": [-1.2, 1.1], "first_layer": {"material": "Al0.4375Ga0.5625N", "cell": "one special quasirandom structure of 32 atoms", "unstrained_a_by_Vegards_law_A": 3.147, "mean_strain_in_plane_percent": 1.11, "strain_along_growth_axis_percent": -0.41, "mean_tensile_stress_in_plane_GPa": 5.3, "mean_bond_lengths_A": {"Al–N": 1.905, "Ga–N": 1.956}, "band_gap_eV": {"HSE06": 4.002, "HSE06 with spin–orbit coupling": 4.003}, "HSE06_valleys_above_conduction_edge_eV": {"Γ": [0.0], "U": [1.68, 1.68, 1.68], "M": [2.38, 2.34, 2.36], "K": [2.34]}, "r2SCAN_splitting_of_top_two_valence_bands_by_strain_and_the_cells_low_symmetry_eV": 0.102, "structure_before_relaxing": {"cell_A": [[6.364, 0.0, 0.0], [-3.182, 5.511, 0.0], [0.0, 0.0, 10.111]], "symbols": ["Al", "N", "Al", "N", "Ga", "N", "Ga", "N", "Al", "N", "Al", "N", "Ga", "N", "Ga", "N", "Ga", "N", "Ga", "N", "Al", "N", "Ga", "N", "Ga", "N", "Al", "N", "Ga", "N", "Al", "N"], "positions_A": [[0.0, 1.837, 1.264], [0.0, 1.837, 3.16], [1.591, 0.919, 3.792], [1.591, 0.919, 0.632], [0.0, 1.837, 6.319], [0.0, 1.837, 8.215], [1.591, 0.919, 8.847], [1.591, 0.919, 5.687], [-1.591, 4.593, 1.264], [-1.591, 4.593, 3.16], [0.0, 3.674, 3.792], [0.0, 3.674, 0.632], [-1.591, 4.593, 6.319], [-1.591, 4.593, 8.215], [0.0, 3.674, 8.847], [0.0, 3.674, 5.687], [3.182, 1.837, 1.264], [3.182, 1.837, 3.16], [4.773, 0.919, 3.792], [4.773, 0.919, 0.632], [3.182, 1.837, 6.319], [3.182, 1.837, 8.215], [4.773, 0.919, 8.847], [4.773, 0.919, 5.687], [1.591, 4.593, 1.264], [1.591, 4.593, 3.16], [3.182, 3.674, 3.792], [3.182, 3.674, 0.632], [1.591, 4.593, 6.319], [1.591, 4.593, 8.215], [3.182, 3.674, 8.847], [3.182, 3.674, 5.687]]}, "structure_after_relaxing": {"cell_A": [[6.364, 0.0, 0.0], [-3.182, 5.511, 0.0], [0.0, 0.0, 10.137]], "symbols": ["Al", "N", "Al", "N", "Ga", "N", "Ga", "N", "Al", "N", "Al", "N", "Ga", "N", "Ga", "N", "Ga", "N", "Ga", "N", "Al", "N", "Ga", "N", "Ga", "N", "Al", "N", "Ga", "N", "Al", "N"], "positions_A": [[0.004, 1.837, 1.272], [0.036, 1.854, 3.171], [1.59, 0.916, 3.771], [1.558, 0.897, 0.693], [0.008, 1.84, 6.3], [0.004, 1.841, 8.246], [1.594, 0.918, 8.867], [1.627, 0.935, 5.672], [-1.596, 4.592, 1.271], [-1.597, 4.593, 3.182], [-0.005, 3.673, 3.758], [-0.037, 3.655, 0.704], [-1.592, 4.592, 6.301], [-1.624, 4.574, 8.258], [-0.006, 3.675, 8.879], [-0.002, 3.676, 5.651], [3.18, 1.845, 1.264], [3.147, 1.861, 3.213], [4.774, 0.922, 3.787], [4.807, 0.941, 0.676], [3.174, 1.842, 6.308], [3.175, 1.878, 8.216], [4.767, 0.924, 8.853], [4.738, 0.937, 5.739], [1.601, 4.588, 1.263], [1.597, 4.553, 3.218], [3.188, 3.675, 3.786], [3.222, 3.694, 0.616], [1.592, 4.583, 6.311], [1.621, 4.569, 8.273], [3.185, 3.67, 8.855], [3.184, 3.634, 5.678]]}}, "second_layer": {"material": "In0.0625Al0.75Ga0.1875N", "cell": "one special quasirandom structure of 32 atoms", "unstrained_a_by_Vegards_law_A": 3.144, "mean_strain_in_plane_percent": 1.21, "strain_along_growth_axis_percent": -0.42, "mean_tensile_stress_in_plane_GPa": 5.6, "mean_bond_lengths_A": {"Al–N": 1.909, "Ga–N": 1.96, "In–N": 2.097}, "band_gap_eV": {"HSE06": 4.362, "HSE06 with spin–orbit coupling": 4.361}, "HSE06_valleys_above_conduction_edge_eV": {"Γ": [0.0], "U": [1.47, 1.48, 1.46], "K": [1.91], "M": [2.15, 2.18, 2.15]}, "r2SCAN_splitting_of_top_two_valence_bands_by_strain_and_the_cells_low_symmetry_eV": 0.023, "structure_before_relaxing": {"cell_A": [[6.364, 0.0, 0.0], [-3.182, 5.511, 0.0], [0.0, 0.0, 10.039]], "symbols": ["In", "N", "Al", "N", "Al", "N", "Al", "N", "Al", "N", "Al", "N", "Ga", "N", "Al", "N", "Ga", "N", "Al", "N", "Al", "N", "Al", "N", "Al", "N", "Ga", "N", "Al", "N", "Al", "N"], "positions_A": [[0.0, 1.837, 1.255], [0.0, 1.837, 3.137], [1.591, 0.919, 3.765], [1.591, 0.919, 0.627], [0.0, 1.837, 6.275], [0.0, 1.837, 8.157], [1.591, 0.919, 8.784], [1.591, 0.919, 5.647], [-1.591, 4.593, 1.255], [-1.591, 4.593, 3.137], [0.0, 3.674, 3.765], [0.0, 3.674, 0.627], [-1.591, 4.593, 6.275], [-1.591, 4.593, 8.157], [0.0, 3.674, 8.784], [0.0, 3.674, 5.647], [3.182, 1.837, 1.255], [3.182, 1.837, 3.137], [4.773, 0.919, 3.765], [4.773, 0.919, 0.627], [3.182, 1.837, 6.275], [3.182, 1.837, 8.157], [4.773, 0.919, 8.784], [4.773, 0.919, 5.647], [1.591, 4.593, 1.255], [1.591, 4.593, 3.137], [3.182, 3.674, 3.765], [3.182, 3.674, 0.627], [1.591, 4.593, 6.275], [1.591, 4.593, 8.157], [3.182, 3.674, 8.784], [3.182, 3.674, 5.647]]}, "structure_after_relaxing": {"cell_A": [[6.364, 0.0, 0.0], [-3.182, 5.511, 0.0], [0.0, 0.0, 10.069]], "symbols": ["In", "N", "Al", "N", "Al", "N", "Al", "N", "Al", "N", "Al", "N", "Ga", "N", "Al", "N", "Ga", "N", "Al", "N", "Al", "N", "Al", "N", "Al", "N", "Ga", "N", "Al", "N", "Al", "N"], "positions_A": [[-0.004, 1.835, 1.25], [-0.003, 1.834, 3.381], [1.602, 0.909, 3.811], [1.682, 0.828, 0.552], [0.001, 1.84, 6.268], [0.001, 1.842, 8.194], [1.606, 0.915, 8.745], [1.602, 0.951, 5.705], [-1.575, 4.599, 1.217], [-1.551, 4.617, 3.148], [0.003, 3.692, 3.798], [0.002, 3.813, 0.576], [-1.594, 4.588, 6.291], [-1.598, 4.586, 8.234], [0.006, 3.692, 8.759], [0.037, 3.669, 5.693], [3.184, 1.822, 1.224], [3.184, 1.79, 3.201], [4.761, 0.905, 3.82], [4.681, 0.824, 0.54], [3.183, 1.84, 6.287], [3.182, 1.851, 8.182], [4.759, 0.908, 8.732], [4.764, 0.911, 5.724], [1.576, 4.601, 1.218], [1.55, 4.62, 3.142], [3.179, 3.68, 3.747], [3.18, 3.715, 0.642], [1.592, 4.591, 6.289], [1.599, 4.585, 8.178], [3.177, 3.675, 8.787], [3.146, 3.656, 5.707]]}}, "superlattice_before_relaxing": {"cell_A": [[6.364, 0.0, 0.0], [-3.182, 5.511, 0.0], [0.0, 0.0, 30.309]], "symbols": ["Al", "N", "Al", "N", "Ga", "N", "Ga", "N", "Al", "N", "Al", "N", "Ga", "N", "Ga", "N", "Ga", "N", "Ga", "N", "Al", "N", "Ga", "N", "Ga", "N", "Al", "N", "Ga", "N", "Al", "N", "Al", "N", "Al", "N", "Al", "N", "Al", "N", "Ga", "N", "Ga", "N", "Ga", "N", "Al", "N", "In", "N", "Al", "N", "Al", "N", "Al", "N", "Al", "N", "Al", "N", "Ga", "N", "Al", "N", "Ga", "N", "Al", "N", "Al", "N", "Al", "N", "Al", "N", "Ga", "N", "Al", "N", "Al", "N", "In", "N", "Al", "N", "Al", "N", "Al", "N", "Ga", "N", "Al", "N", "Al", "N", "Ga", "N"], "positions_A": [[0.004, 1.837, 1.272], [0.036, 1.854, 3.171], [1.59, 0.916, 3.771], [1.558, 0.897, 0.693], [0.008, 1.84, 6.3], [0.004, 1.841, 8.246], [1.594, 0.918, 8.867], [1.627, 0.935, 5.672], [-1.596, 4.592, 1.271], [-1.597, 4.593, 3.182], [-0.005, 3.673, 3.758], [-0.037, 3.655, 0.704], [-1.592, 4.592, 6.301], [-1.624, 4.574, 8.258], [-0.006, 3.675, 8.879], [-0.002, 3.676, 5.651], [3.18, 1.845, 1.264], [3.147, 1.861, 3.213], [4.774, 0.922, 3.787], [4.807, 0.941, 0.676], [3.174, 1.842, 6.308], [3.175, 1.878, 8.216], [4.767, 0.924, 8.853], [4.738, 0.937, 5.739], [1.601, 4.588, 1.263], [1.597, 4.553, 3.218], [3.188, 3.675, 3.786], [3.222, 3.694, 0.616], [1.592, 4.583, 6.311], [1.621, 4.569, 8.273], [3.185, 3.67, 8.855], [3.184, 3.634, 5.678], [0.004, 1.837, 11.409], [0.036, 1.854, 13.307], [1.59, 0.916, 13.907], [1.558, 0.897, 10.829], [-1.596, 4.592, 11.408], [-1.597, 4.593, 13.318], [-0.005, 3.673, 13.894], [-0.037, 3.655, 10.84], [3.18, 1.845, 11.401], [3.147, 1.861, 13.349], [4.774, 0.922, 13.923], [4.807, 0.941, 10.812], [1.601, 4.588, 11.399], [1.597, 4.553, 13.354], [3.188, 3.675, 13.922], [3.222, 3.694, 10.752], [-0.004, 1.835, 16.455], [-0.003, 1.834, 18.586], [1.602, 0.909, 19.016], [1.682, 0.828, 15.757], [0.001, 1.84, 21.473], [0.001, 1.842, 23.399], [1.606, 0.915, 23.95], [1.602, 0.951, 20.91], [-1.575, 4.599, 16.421], [-1.551, 4.617, 18.352], [0.003, 3.692, 19.002], [0.002, 3.813, 15.781], [-1.594, 4.588, 21.496], [-1.598, 4.586, 23.439], [0.006, 3.692, 23.963], [0.037, 3.669, 20.898], [3.184, 1.822, 16.429], [3.184, 1.79, 18.406], [4.761, 0.905, 19.025], [4.681, 0.824, 15.745], [3.183, 1.84, 21.492], [3.182, 1.851, 23.387], [4.759, 0.908, 23.937], [4.764, 0.911, 20.929], [1.576, 4.601, 16.423], [1.55, 4.62, 18.347], [3.179, 3.68, 18.952], [3.18, 3.715, 15.847], [1.592, 4.591, 21.493], [1.599, 4.585, 23.383], [3.177, 3.675, 23.992], [3.146, 3.656, 20.912], [-0.004, 1.835, 26.524], [-0.003, 1.834, 28.656], [1.602, 0.909, 29.085], [1.682, 0.828, 25.826], [-1.575, 4.599, 26.491], [-1.551, 4.617, 28.422], [0.003, 3.692, 29.072], [0.002, 3.813, 25.85], [3.184, 1.822, 26.498], [3.184, 1.79, 28.475], [4.761, 0.905, 29.094], [4.681, 0.824, 25.814], [1.576, 4.601, 26.492], [1.55, 4.62, 28.416], [3.179, 3.68, 29.021], [3.18, 3.715, 25.916]]}, "superlattice_after_relaxing": {"cell_A": [[6.364, 0.0, 0.0], [-3.182, 5.511, 0.0], [0.0, 0.0, 30.309]], "symbols": ["Al", "N", "Al", "N", "Ga", "N", "Ga", "N", "Al", "N", "Al", "N", "Ga", "N", "Ga", "N", "Ga", "N", "Ga", "N", "Al", "N", "Ga", "N", "Ga", "N", "Al", "N", "Ga", "N", "Al", "N", "Al", "N", "Al", "N", "Al", "N", "Al", "N", "Ga", "N", "Ga", "N", "Ga", "N", "Al", "N", "In", "N", "Al", "N", "Al", "N", "Al", "N", "Al", "N", "Al", "N", "Ga", "N", "Al", "N", "Ga", "N", "Al", "N", "Al", "N", "Al", "N", "Al", "N", "Ga", "N", "Al", "N", "Al", "N", "In", "N", "Al", "N", "Al", "N", "Al", "N", "Ga", "N", "Al", "N", "Al", "N", "Ga", "N"], "positions_A": [[0.007, 1.841, 1.237], [0.039, 1.86, 3.151], [1.59, 0.921, 3.765], [1.569, 0.887, 0.673], [0.009, 1.843, 6.296], [0.004, 1.843, 8.241], [1.594, 0.922, 8.86], [1.626, 0.941, 5.667], [-1.584, 4.598, 1.284], [-1.59, 4.597, 3.189], [-0.003, 3.673, 3.758], [-0.035, 3.673, 0.67], [-1.59, 4.597, 6.291], [-1.623, 4.579, 8.249], [-0.005, 3.678, 8.866], [-0.001, 3.677, 5.649], [3.182, 1.839, 1.27], [3.15, 1.862, 3.216], [4.781, 0.929, 3.781], [4.8, 0.931, 0.664], [3.175, 1.845, 6.299], [3.176, 1.88, 8.209], [4.768, 0.927, 8.848], [4.74, 0.942, 5.734], [1.593, 4.593, 1.28], [1.596, 4.556, 3.229], [3.191, 3.677, 3.781], [3.224, 3.702, 0.676], [1.593, 4.587, 6.3], [1.621, 4.573, 8.265], [3.186, 3.673, 8.836], [3.186, 3.637, 5.675], [0.005, 1.843, 11.409], [0.035, 1.861, 13.318], [1.601, 0.901, 13.875], [1.557, 0.901, 10.828], [-1.599, 4.589, 11.387], [-1.603, 4.584, 13.291], [-0.008, 3.695, 13.884], [-0.037, 3.655, 10.829], [3.18, 1.856, 11.391], [3.146, 1.873, 13.342], [4.761, 0.908, 13.888], [4.808, 0.944, 10.812], [1.603, 4.585, 11.38], [1.602, 4.544, 13.33], [3.188, 3.683, 13.929], [3.223, 3.696, 10.73], [0.007, 1.84, 16.465], [-0.006, 1.83, 18.596], [1.597, 0.904, 19.03], [1.679, 0.816, 15.752], [-0.003, 1.836, 21.48], [-0.001, 1.839, 23.402], [1.605, 0.912, 23.952], [1.598, 0.947, 20.919], [-1.578, 4.596, 16.437], [-1.554, 4.612, 18.364], [-0.002, 3.686, 19.016], [-0.006, 3.816, 15.774], [-1.598, 4.584, 21.505], [-1.6, 4.582, 23.444], [0.006, 3.689, 23.967], [0.033, 3.665, 20.906], [3.172, 1.821, 16.444], [3.175, 1.786, 18.417], [4.757, 0.9, 19.029], [4.68, 0.822, 15.817], [3.18, 1.835, 21.5], [3.182, 1.848, 23.392], [4.758, 0.905, 23.944], [4.76, 0.906, 20.932], [1.572, 4.588, 16.439], [1.545, 4.609, 18.359], [3.174, 3.674, 18.967], [3.182, 3.715, 15.852], [1.588, 4.588, 21.501], [1.598, 4.583, 23.387], [3.175, 3.672, 23.998], [3.142, 3.652, 20.922], [-0.0, 1.836, 26.524], [0.005, 1.839, 28.653], [1.603, 0.902, 29.088], [1.684, 0.827, 25.824], [-1.573, 4.598, 26.488], [-1.545, 4.618, 28.409], [-0.001, 3.695, 29.079], [0.006, 3.813, 25.849], [3.184, 1.82, 26.505], [3.185, 1.792, 28.482], [4.768, 0.908, 29.087], [4.682, 0.822, 25.821], [1.577, 4.598, 26.5], [1.553, 4.617, 28.425], [3.191, 3.685, 29.027], [3.18, 3.713, 25.918]]}, "run_times": ["r²SCAN+rVV10 relaxation of a strained layer in VASP, 2 runs (32 atoms): 1,134 to 1,260 s each on 16 vCPUs (AMD EPYC, Intel Xeon).", "r²SCAN and HSE06 levels of a strained layer in VASP, 2 runs (32 atoms): 805 to 2,213 s each on 16 vCPUs (AMD EPYC, Intel Xeon).", "r²SCAN levels of a strained layer, without and with spin–orbit coupling, in VASP, 2 runs (32 atoms): 479 to 656 s each on 16 vCPUs (AMD EPYC, Intel Xeon).", "r²SCAN relaxation of the superlattice in VASP, 2 runs (96 atoms): 1,735 to 2,075 s each on 60 vCPUs (Intel Xeon)."]}